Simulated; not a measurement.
{"formula": "Mo15Se19", "space_group": "P6_3/m", "property": "relaxed structure and formation energy", "method": {"name": "r²SCAN", "program": "dft", "known_error": "On compounds other than oxides and halides in our tests, it missed measured formation enthalpies by 0.06 eV per atom and volumes by 1.6% on average. Its competing phases and elements may have used any of our builds. Put on one zero, their energies agreed within 0.13 meV per atom in nine of ten, but about one magnetic run in fifty ended in another state."}, "notes": ["A learned potential took the relaxation's first steps, and DFT finished it. No distortion of lower symmetry was looked for, except any that an order of spins or orbitals brings, so the crystal may be unstable against one.", "The hull is built from a list of measured and predicted phases of these elements, in the same method. Most of those were relaxed by a learned potential and then loosely by DFT, which in a few left the potential's cell as it was.", "In our tests the cohesive energies of 22 transition metals missed by 0.4 eV per atom on average, and a compound carries its elements' errors in proportion.", "The states at the Fermi level are averaged over about 0.1 eV.", "A label such as Mo1 counts that element's sites, in the structure's order.", "The formation energy is relative to bcc Mo and trigonal Se.", "Our list of phases has no other structure of this formula, so none was compared."], "structure": {"cell": {"a": 9.614, "c": 19.773}, "sites": [["Mo", "6h", 0.1684, 0.5119, 0.25], ["Mo", "12i", 0.018, 0.1674, 0.0591], ["Mo", "12i", 0.1838, 0.6842, 0.1342], ["Se", "4e", 0, 0, 0.1608], ["Se", "4f", "1/3", "2/3", 0.0322], ["Se", "6h", 0.0352, 0.6897, 0.25], ["Se", "12i", 0.0054, 0.373, 0.1444], ["Se", "12i", 0.0308, 0.3246, 0.5476]], "relaxed_in": "r²SCAN", "before_relaxation": {"source": "a calculated one from the Materials Project", "space_group": "P6_3/m", "cell": {"a": 9.629, "c": 19.852}, "sites": [["Mo", "6h", 0.1654, 0.5121, 0.25], ["Mo", "12i", 0.021, 0.171, 0.0597], ["Mo", "12i", 0.183, 0.6874, 0.1334], ["Se", "4e", 0, 0, 0.1612], ["Se", "4f", "1/3", "2/3", 0.0319], ["Se", "6h", 0.0381, 0.696, 0.25], ["Se", "12i", 0.0031, 0.3756, 0.1439], ["Se", "12i", 0.0354, 0.3271, 0.5481]]}}, "values": {"formation_energy_eV_per_atom": -0.581, "energy_above_hull_meV_per_atom": 47, "cohesive_energy_eV_per_atom": 4.48, "band_gap_eV": 0.0, "states_at_fermi_level_per_eV_per_atom": 0.5, "unenhanced_sommerfeld_coefficient_mJ_per_K2_per_mol_of_atoms": 1.17, "density_g_per_cm3": 6.17, "volume_Å3_per_atom": 23.28, "magnetic_order": "none", "dimensions_of_bonding": 3, "is_polar": false, "nearest_neighbours_Å": {"Mo–Se": 2.53}, "neighbours": {"Mo1": "4 Se (2 at 2.55, 1 at 2.57 and 1 at 2.60 Å) and 6 Mo (2 at 2.67, 2 at 2.73 and 2 at 2.79 Å)", "Mo2": "5 Se at 2.53 to 2.65 Å and 4 Mo (2 at 2.65 and 2 at 2.79 Å)", "Mo3": "5 Se at 2.53 to 2.71 Å and 4 Mo (2 at 2.65, 1 at 2.73 and 1 at 2.79 Å)", "Se1 and Se2": "3 Mo at 2.53 Å", "Se3": "4 Mo (1 at 2.57, 1 at 2.60 and 2 at 2.71 Å)", "Se4 and Se5": "4 Mo at 2.55 to 2.65 Å"}, "lowest_mixture_of_other_formulas": [{"formula": "MoSe2", "space_group": "R3m", "share_of_atoms": 0.838, "formation_energy_eV_per_atom": -0.749, "structure_is_from": "the Materials Project"}, {"formula": "Mo", "share_of_atoms": 0.162}], "energy_above_that_mixture_meV_per_atom": 47}, "measured": ["Measured on Mo15Se19 (R-3c): volume 22.53 Å³/atom (diffraction)."], "notes_on_the_results": {"notes": ["Through its 4 Se, Mo1 shares edges with 4 Mo, and corners with 4 Mo (Mo–Se–Mo 62 to 132°). Through their 5 Se, Mo2 and Mo3 each share edges with 5 Mo, and corners with 4 Mo (Mo–Se–Mo 115 to 135°).", "The relaxed crystal is itself among the listed phases, one from the Materials Project, and the Materials Project or the COD lists a sample in its space group.", "No lower state came from starting with parallel or opposed spins."]}, "run_times": {"relaxation_and_ground_state": ["The learned potential PET-MAD, first guess at the structure, which DFT may not use (68 atoms): 16 s on 4 vCPUs (AMD EPYC).", "r²SCAN single point, 2 runs (68 atoms, spin-polarised): 94 s (32 k-points, light settings) and 2.2 min (18 k-points) on 16 vCPUs (AMD EPYC).", "r²SCAN single point, 4 runs (68 atoms): from 91 s (32 k-points, light settings) to 8.7 min (32 k-points, spin-polarised, light settings) on 4 vCPUs, summing to 17 min.", "r²SCAN single point, 5 runs (spin-polarised, light settings): from 5 s (68 atoms, 32 k-points) to 14 s (136 atoms, 16 k-points) on one H100 GPU, summing to 41 s.", "r²SCAN relaxation (68 atoms, 32 k-points, 7 steps): 6 s on one H100 GPU.", "r²SCAN single point with band energies (68 atoms, 32 k-points, bands at 50 k-points): 2.4 min on 16 vCPUs (AMD EPYC).", "Together these used 2.8 vCPU-hours and 47 s of an H100."]}}